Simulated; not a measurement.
{"series": "the step X–H + H in a bond of the channel → bare X + H₂, in a cell of charge +1 (X is the site's own atom), at the dangling bonds in a stack of SiO₂ on Si(001) (model 2)", "what_changes": "the site", "about": "These values are gathered from the members' own records, and the series may have further members that aren't given here. A pair of members is compared in the methods that have both. The methods disagree on it if two put it in opposite orders, each by more than any stated margin, and it's otherwise too close to tell if one is within that margin. Signs are counted likewise. A percentage is null where the mean size is within the margin. Agreement between methods doesn't show that they're right.", "quantities": [{"quantity": "the barrier from the start, in eV", "methods_and_checks": ["Plane-wave PAW DFT, with waves that fade out about a cutoff of 510 eV and end at 561, the one k-point (¼, ¼, ¼) and 0.01 eV of Gaussian smearing. A learned potential proposed each route, and r²SCAN and HSE06 each relaxed its ends and its elastic band, unless a member's note says otherwise. The other hybrids are single points on HSE06's path, and the other functionals on r²SCAN's. Each member has its own lowest route, so the partner atoms can differ, as well as what the series changes. A route has a start and an end. Each is this route's own local minimum, with the reactants or the products side by side, and their lowest form can lie well under it. A site alone was relaxed once from the clean stack's structure, with no search for lower forms. Against 10 measured activation energies of H₂'s reaction with dangling bonds and of the H's loss, with zero-point terms, HSE06 was 0.35 eV off on average (16% of their size). That missed our marks, but beat predicting no change between like cases. The others' mean misses were: HISS 0.36 eV (17%), r²SCAN 0.39 eV (18%). At the Si and Ge of a channel, its barriers counted from H₂ in the gas were on average 0.33 eV too low (21%), and its energies to free an H atom 0.48 eV too high (18%). Some of the measured barriers count from H₂ dissolved in the oxide, which could move that first error by 0.1 eV (6%) either way. Those are all in Si, SiGe, SiC or SiO₂, and no other material's, passivant's or step's energy was checked. For SiO₂ on Si(001) (model 2), the HSE06 barrier for holes from Si into amorphous SiO₂, as a mean over its interfaces, is 0.73 eV (16%) under the median of 4 laboratories' measurements. For SiO₂ on Si(001) (model 2), the HSE06 barrier for electrons from the valence edge of Si into amorphous SiO₂, as a mean over its interfaces, is 0.51 eV (12%) under the median of 2 laboratories' measurements. "], "members": [{"member": "a dangling bond on Si, backed by three Si (a model of the Pb1 centre), at H139, 1.1 Å into the Si from interface 2, Si(001) under SiO₂", "note": "In HSE06 the program warned that an end may lie above its minimum, which would make the barrier from it too low.", "HSE06": 0.88, "HISS": 1.04, "r²SCAN": 0.87}, {"member": "a dangling bond on Si, backed by two O and one Si, at H134, 0.9 Å into the amorphous SiO₂ from interface 1, Si(001) under SiO₂", "note": "In HSE06 and r²SCAN the step between the relaxed ends differs from its name, as Si120–O256 also breaks and Si133–O256 also forms.", "HSE06": 1.4, "HISS": 1.6, "r²SCAN": 1.36}], "agreement": {"margin": 0.05, "all methods": {"on_each_member's_sign": {"agree": 2, "disagree": 0}, "on_each_pair's_order": {"agree": 1, "disagree": 0}}, "HISS against HSE06": {"on_each_member's_sign": {"agree": 2, "disagree": 0}, "on_each_pair's_order": {"agree": 1, "disagree": 0}, "mean_difference": 0.18, "mean_absolute_difference_as_percent_of_the_mean_size": 15.8, "mean_absolute_difference_in_changes_between_members_as_percent_of_their_mean_size": 7.7}, "r²SCAN against HSE06": {"on_each_member's_sign": {"agree": 2, "disagree": 0}, "on_each_pair's_order": {"agree": 1, "disagree": 0}, "mean_difference": -0.025, "mean_absolute_difference_as_percent_of_the_mean_size": 2.2, "mean_absolute_difference_in_changes_between_members_as_percent_of_their_mean_size": 5.8}}}]}